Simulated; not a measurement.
{"formula": "C8H14O2N2", "space_group": "P-1", "property": "orbital make-up of the electronic states", "method": {"name": "r²SCAN+rVV10, with Löwdin's projections of the states", "program": "our DFT code", "known_error": "In our tests on 61 crystals, our DFT code and VASP agreed within 0.05 eV on a centre and 1 point on a share nine times in ten, but another choice of orbitals often changes a share by 10 to 60% of itself, and typically moves a centre by 0.1 eV, or by 0.3 for an early metal's d and 0.7 for a metal's p."}, "notes": ["Our DFT code projects the states on free atoms' orbitals, made orthogonal by Löwdin's method, and our own script averages over energy, so counts and shares are approximate.", "A shell's centre is the mean energy of the middle 80% of its filled states, over all its element's atoms, and its marks are the means around their 10% and 90% points. Its count includes its share of the bonds, so a formally empty shell has one too.", "Energies are from the valence-band top, and states are counted down to −12 eV. A shell may have gaps between its marks, so its centre is a mean and needn't be a level. Weight in a distant band can pull a mark far out, and the centre too.", "The shares of the highest filled and the lowest empty state are means over any states that are degenerate with them. Those within 0.3 eV can differ, since a flatter band nearby can outweigh that state.", "The rest of the states lies in shells that aren't named, such as most elements' outer s, or in no orbital, as between the atoms.", "The remaining notes are on the crystal's structure and ground state.", "In a crystal of molecules, the gap in r²SCAN+rVV10 was typically 35 to 45% narrower than by G₀W₀ in our tests."], "caution": "Some of these results are doubtful; see the notes after them.", "values": {"filled_shells": {"C 2p": {"electrons_per_atom": 2.7, "centre_eV": -4.62, "lower_mark_eV": -8.6, "upper_mark_eV": -2.5}, "H 1s": {"electrons_per_atom": 0.6, "centre_eV": -4.67, "lower_mark_eV": -9.3, "upper_mark_eV": -2.9}, "O 2p": {"electrons_per_atom": 4.7, "centre_eV": -2.7, "lower_mark_eV": -6.3, "upper_mark_eV": -0.4}, "N 2p": {"electrons_per_atom": 3.8, "centre_eV": -5.15, "lower_mark_eV": -10.4, "upper_mark_eV": -0.5}}, "shares_within_0.3_eV_of_the_valence_band_top_percent": {"O 2p": 63, "C 2p": 19, "N 2p": 12, "H 1s": 3, "the rest": 3}, "shares_within_0.3_eV_of_the_conduction_band_bottom_percent": {"C 2p": 51, "O 2p": 18, "N 2p": 16, "H 1s": 5, "the rest": 10}, "shares_of_the_highest_filled_state_percent": {"O 2p": 62, "C 2p": 21, "N 2p": 11, "H 1s": 3, "the rest": 3}, "shares_of_the_lowest_empty_state_percent": {"C 2p": 52, "O 2p": 17, "N 2p": 16, "H 1s": 4, "the rest": 11}}, "structure": {"cell": {"a": 5.427, "b": 5.657, "c": 7.88, "alpha": 93.69, "beta": 107.52, "gamma": 113.83}, "sites": [["C", "2i", 0.0298, 0.161, 0.2556], ["C", "2i", 0.0791, 0.6478, 0.6873], ["C", "2i", 0.1721, 0.6252, 0.3937], ["C", "2i", 0.3028, 0.6286, 0.8521], ["H", "2i", 0.1111, 0.2184, 0.1466], ["H", "2i", 0.1476, 1.0385, 0.7931], ["H", "2i", 0.2015, 0.1592, 0.3706], ["H", "2i", 0.213, 0.5668, 0.9571], ["H", "2i", 0.3797, 0.4912, 0.8112], ["H", "2i", 0.3878, 0.9369, 0.6059], ["H", "2i", 0.4872, 0.8235, 0.9088], ["O", "2i", 0.3232, 0.7288, 0.303], ["N", "2i", 0.2181, 0.7494, 0.5575]], "relaxed_in": "r²SCAN+rVV10", "starting_structure": "a measured one from the Crystallography Open Database"}, "ground_state": {"method": "r²SCAN+rVV10", "program": "our DFT code", "energy_above_hull_meV_per_atom": 93, "magnetic_order": "none"}, "notes_on_the_results": {"notes": ["What a shell has below the lowest energy that is counted, as in the 2s bands of N, O and F, is left out, so its count can be short. That limit may run through a band here, so the marks and centres of N 2p may depend on it.", "The remaining notes are on the crystal's structure and ground state.", "Its volume ends 8% smaller than in the measured structure from which it began. The calculation leaves out thermal and zero-point expansion."]}, "run_times": {"this_property": ["Our DFT code, r²SCAN+rVV10 single point with density of states (26 atoms, 120 k-points, 1,056-point k-mesh for the density of states): 23 s on 16 vCPUs (AMD EPYC)."]}}